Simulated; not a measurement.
{"property": "XPS core-level shifts at a defect", "host": "bixbyite In₂O₃", "formula": "In2O3", "space_group": "Ia-3", "defect": "an interstitial O next to an interstitial O", "symbol": "O_i–O_i(0)", "charge": 0, "series": ["Core-level shifts of the host's atoms around native defects in bixbyite In₂O₃"], "method": "Every value is calculated by DFT, and not measured, in the plane-wave PAW program VASP 6.6.1. The cell has 160 sites, on a lattice from r²SCAN in our DFT code, with one mean-value k-point, a cutoff of 410 eV and the PAW files In_d and O. The start is the lowest state of this charge in an earlier search of many sites, shapes and spins, in r²SCAN and HSE06. Its relaxation is in the meta-GGA r²SCAN, as a closed shell. That state's bonds, charges and core levels are used to choose at most three atoms, within 5.5 Å of the defect. On that structure, r²SCAN, the screened hybrid HSE06 and the GGA PBEsol give each one's binding energy as the difference of two total energies (ΔSCF), without and with a whole core hole. Its electron leaves the cell, the valence electrons relax, and the atoms and the other core electrons are held. The hole has no spin, and there is no spin–orbit coupling. Such an energy holds a constant of the PAW file, so only its shift is given, from a reference in the same supercell. Our own code aligns each cell with the perfect one by its far atoms' core levels, and takes out the potential of a charged defect's images, as Kumagai and Oba's point charges (Phys. Rev. B 89, 195205) in the crystal's calculated static permittivity. Bader charges are from critic2, with the smooth valence density summed in the whole density's basins, so they can differ from all-electron ones. The warm-ups start from neutral atoms' density, which in a charged cell draws a harmless warning from VASP's mixer (BRMIX).", "definitions": "A positive shift is to a higher binding energy. It's that between two peaks of one sample, with one Fermi level, in the limit of few defects. A defect that moves the Fermi level also moves all the peaks together, which isn't counted. A charged defect's own potential is counted, with no screening by free carriers or by a nearby defect of the other sign. The initial-state part is from the Kohn–Sham core level in the ground state, and the screening part is the rest, which is negative where the electrons screen the hole better than at the reference. The final state is the one that an SCF with a closed shell reached, and there are no satellites, widths or intensities. Few atoms lie beside a dilute defect, so a shift doesn't show that its peak could be seen. A small v is a vacancy.", "lab_check": "This method missed its lab check, whose mark was a mean miss of 25%. On 36 shifts of a host's atom with one or two known bonds changed, r²SCAN's mean miss was 0.63 eV, or 56% of the measured shifts' mean size (59% in HSE06 and 52% in PBEsol). Of the 34 that were measured at 0.3 eV or more, it gave 33 the right sign and 1 almost no shift, but it gave the smaller shift of Si–H in silicon the wrong sign. All are lines of O, C, Si, Ge or As, so no metal's line was checked, and none was measured at a lone defect in a bulk crystal. They are of the same bond at a surface, at an interface or in a film, where its strain, screening and charge differ. Our shift was too large in 13 of the 14 where our defect was charged (mostly O–H), and too small in 15 of the 22 where it was neutral. On 6 shifts between two forms of a guest, mostly in heavily doped or implanted samples, r²SCAN's mean miss was 2.55 eV (89%), with every sign right. Most of that miss is from two shifts in SiO₂ between forms of opposite charge, which it made about 2.5 times too large.", "known_error": "In our tests in r²SCAN, a cell about twice as large moved 35 shifts at 16 charged defects by a mean 0.02 eV (1.5% of their mean size) and at most 0.08, and 12 shifts at 6 neutral ones by a mean 0.04 eV (6%) and at most 0.15, at a deep defect in silicon. A cutoff of 600 eV with harder PAW files for the light elements moved 20 shifts by a mean 0.01 eV (0.7%). Like atoms' core levels in the perfect cells differ by up to 0.04 eV, and mostly by under 0.01, so a shift of under 0.1 eV means little. Searching 61 defects again, with three times the random moves, found a lower state at 7 of their 183 stable charges (4%).", "lines": [{"line": "O 1s", "atom": "O1", "which": "part of the defect itself, on no site of O's own or sharing one", "neighbours_in_r²SCAN": "1 O at 1.49 Å and 2 In at 2.09 to 2.18 Å", "Bader_charge_in_r²SCAN_e": -0.68, "against": "the line of O in the perfect crystal", "shift_eV": {"r²SCAN": 1.64, "HSE06": 1.77, "PBEsol": 1.51}, "agreement_between_methods": "The three methods agree on the sign. They span 0.26 eV, or 16% of their mean size.", "parts_in_r²SCAN_eV": {"initial_state": 1.08, "screening": 0.56}, "alignment_and_images_included_in_r²SCAN_eV": 0.07, "reference_sites_in_r²SCAN": [{"neighbours": "4 In at 2.13 to 2.23 Å", "Bader_charge_e": -1.29}]}, {"line": "In 3d", "atom": "In8", "which": "the In whose bonds the defect changes most, or one of several such, which is on or near a site of its own, 2.2 Å from the nearest part of the defect", "neighbours_in_r²SCAN": "7 O at 2.16 to 2.22 Å", "Bader_charge_in_r²SCAN_e": 1.98, "against": "the line of In on the same kind of site in the perfect crystal", "shift_eV": {"r²SCAN": -0.03, "HSE06": -0.04, "PBEsol": -0.04}, "shift_from_the_mean_line_of_all_its_sites_eV": {"r²SCAN": -0.02, "HSE06": -0.02, "PBEsol": -0.03}, "agreement_between_methods": "The three methods agree that it's within 0.1 eV of zero. They span 0.01 eV.", "parts_in_r²SCAN_eV": {"initial_state": -0.09, "screening": 0.06}, "alignment_and_images_included_in_r²SCAN_eV": 0.07, "reference_sites_in_r²SCAN": [{"share": 0.25, "neighbours": "6 O at 2.18 Å", "Bader_charge_e": 1.94, "shift_from_the_mean_eV": -0.04}, {"is_this_atom's": true, "share": 0.75, "neighbours": "6 O at 2.13 to 2.23 Å", "Bader_charge_e": 1.93, "shift_from_the_mean_eV": 0.01}]}, {"line": "O 1s", "atom": "O3", "which": "of the O at and around the defect, the one with the largest initial-state shift, which is bonded to the defect's own O", "neighbours_in_r²SCAN": "1 O at 1.49 Å and 3 In at 2.13 to 2.22 Å", "Bader_charge_in_r²SCAN_e": -0.74, "against": "the line of O in the perfect crystal", "shift_eV": {"r²SCAN": 2.16, "HSE06": 2.23, "PBEsol": 2.07}, "agreement_between_methods": "The three methods agree on the sign. They span 0.16 eV, or 7% of their mean size.", "parts_in_r²SCAN_eV": {"initial_state": 1.78, "screening": 0.38}, "alignment_and_images_included_in_r²SCAN_eV": 0.07, "reference_sites_in_r²SCAN": [{"neighbours": "4 In at 2.13 to 2.23 Å", "Bader_charge_e": -1.29}]}], "structure_in_r²SCAN": {"shape": "One O lies between the sites, with 1 O at 1.49 Å and 2 In at 2.09 to 2.18 Å. One O lies 0.98 Å from a 4-fold site of O, with 1 O at 1.49 Å and 2 In at 2.10 to 2.15 Å. Those two atoms are 2.82 Å apart. Of the host's other atoms, these have drawn apart: In–O from 2.21 to 3.00 Å and In–O from 2.21 to 3.01 Å.", "largest_force_eV_per_Å": 0.03, "triplet_above_the_closed_shell_at_this_structure_and_k_point_eV": 2.14, "nearest_and_most_shifted_atoms": {"columns": "atom, x, y and z (Å from the defect's middle), Bader charge (e), and initial-state shift (eV; In 3d and O 1s) from its own site in the perfect crystal, or for one of the defect's own atoms from its reference", "rows": ["O1 -1.194 0.565 0.497 -0.68 +1.08", "O2 1.194 -0.565 -0.497 -0.69 +1.11", "O3 -1.917 -0.725 0.314 -0.74 +1.78", "O4 0.935 -1.217 0.821 -0.74 +1.75", "In5 0.188 0.489 2.069 +1.94 -0.11", "In6 2.712 0.877 -0.421 +1.94 -0.17", "In7 -0.443 -1.926 -0.810 +1.99 +0.02", "In8 -2.587 0.796 -1.165 +1.98 -0.09", "O9 1.170 -2.888 -1.822 -1.27 -0.03", "O10 -3.565 1.830 0.463 -1.28 -0.11", "O11 -1.061 1.956 2.924 -1.28 +0.01", "O12 3.603 -0.363 -1.912 -1.28 -0.05", "O13 1.253 1.918 0.927 -1.28 +0.00", "O14 1.605 1.891 -1.909 -1.28 -0.01", "O15 -1.176 2.341 -1.871 -1.28 -0.08", "O16 -1.184 -0.473 -2.327 -1.28 -0.10", "O17 3.919 -0.462 0.884 -1.29 +0.21", "O18 -1.145 -0.847 3.260 -1.29 +0.20", "O19 1.678 -0.436 3.279 -1.27 +0.22"]}, "primitive_cell_Å": ["5.0785 5.0785 5.0785", "5.0785 -5.0785 -5.0785", "-5.0785 5.0785 -5.0785"], "supercell_matrix": [[-1, 1, 0], [-1, -1, -2], [-1, -2, -1]], "nearest_image_Å": 14.4}, "run_times": ["r²SCAN relaxation in VASP, with core levels and a triplet's single point (162 atoms): 2,063 s on 16 vCPUs (AMD EPYC).", "r²SCAN relaxation of the perfect cell in VASP, with core levels and Bader charges (160 atoms): 545 s on 16 vCPUs (AMD EPYC).", "r²SCAN single point in VASP, and its Bader charges in critic2, 2 runs (160 to 162 atoms): 497 to 965 s each on 16 vCPUs (AMD EPYC).", "r²SCAN single points without a core hole and with each, in VASP, from a semilocal warm-up, 3 runs (160 to 162 atoms): 1,473 to 2,546 s each on 16 vCPUs (AMD EPYC, Intel Xeon).", "HSE06 single point without a core hole, in VASP, from a semilocal warm-up, 2 runs (160 to 162 atoms): 1,614 to 2,244 s each on 16 vCPUs (AMD EPYC, Intel Xeon).", "HSE06 single point with a core hole, in VASP, from a semilocal warm-up, 6 runs (160 to 162 atoms): 1,408 to 2,764 s each on 16 vCPUs (AMD EPYC, Intel Xeon).", "PBEsol single points without a core hole and with each, in VASP, from a semilocal warm-up, 3 runs (160 to 162 atoms): 446 to 1,564 s each on 16 vCPUs (AMD EPYC).", "PBEsol single point without a core hole, in VASP, from a semilocal warm-up (160 atoms): 215 s on 16 vCPUs (AMD EPYC)."]}